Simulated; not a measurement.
{"formula": "BiNbO4", "space_group": "Pnna", "property": "core-level binding energy in X-ray photoemission", "of": {"line": "O 1s"}, "method": {"name": "HSE06 without the valence electrons' spin–orbit coupling, with a core electron taken out of one atom in a supercell of 96 atoms, and the valence electrons relaxed (ΔSCF)", "program": "dft", "known_error": "In our tests without moments, this calculation in HSE06 missed 25 measured lines of B to Ti by 0.45 eV on average, mostly on the low side."}, "notes": ["The hole leaves the supercell charged. The DFT code adds 0.34 eV for its periodic images, with the electrons' permittivity of 5.4 to 5.8 that it gives in r²SCAN.", "Counted from the valence band's top, an energy tells as much of that top as of the atom's charge, and a spectrum that is counted from the Fermi level would lie higher.", "The sites of O are numbered as the structure lists them, and a value without a site is the mean over its atoms.", "The energies are the calculation's own, with no measured line to set their scale. In the supercell, the DFT code's search for a lower state of the electrons was off. Satellites, vibrations and surfaces are left out.", "The remaining notes are on the crystal's structure and ground state.", "With spin–orbit coupling a gap in r²SCAN is usually too narrow, so it needn't be nearer the real one than the gap without."], "values": {"binding_energy_from_the_valence_band_top_eV": 526.59, "binding_energy_from_the_valence_band_top_by_site_eV": {"O1": 526.75, "O2": 526.43}, "counted_from": "the valence band's top"}, "structure": {"cell": {"a": 5.71, "b": 11.728, "c": 5.016}, "sites": [["Bi", "4c", 0.25, 0, 0.2183], ["Nb", "4d", 0.6511, 0.25, 0.25], ["O", "8e", 0.0826, 0.0985, 0.914], ["O", "8e", 0.1429, 0.6943, 0.0041]], "relaxed_in": "r²SCAN", "starting_structure": "a measured one from the Crystallography Open Database"}, "ground_state": {"method": "r²SCAN", "program": "dft", "energy_above_hull_meV_per_atom": 0, "magnetic_order": "none"}, "notes_on_the_results": {"notes": ["The same calculation in plain r²SCAN gives a mean of 527.84 eV. Part of that difference is the core's own, and alike in all of the element's crystals.", "The remaining notes are on the crystal's structure and ground state.", "Without spin–orbit coupling, a wide gap in r²SCAN of an oxide of Bi is typically within about 10% of the measured edge of absorption."]}, "run_times": {"this_property": ["HSE06 single point (24 atoms, 16 k-points): 19 s on 16 vCPUs (AMD EPYC).", "r²SCAN DFPT permittivity and Born charges with their ground state (24 atoms, 24 k-points, 24-point k-mesh for the density and further k-points of its own for the field's response): 25 s on 16 vCPUs (AMD EPYC).", "pydefect, image-charge correction: 2 s on 4 vCPUs (AMD EPYC).", "HSE06 ΔSCF core-level binding energy from a ground state and a spin-polarised core-hole run, 2 runs (96 atoms, 4 k-points): 26 to 32 min each on 32 vCPUs.", "r²SCAN single point (24 atoms, 16 k-points): 13 s on 4 vCPUs (AMD EPYC).", "r²SCAN ΔSCF core-level binding energy from a ground state and a spin-polarised core-hole run, 2 runs (96 atoms, 4 k-points): 77 s to 1.7 min each on 16 vCPUs.", "Together these used 32 vCPU-hours."]}}